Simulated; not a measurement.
{"material": "amorphous La₆₆Al₂₁Ti₁₃ oxide", "family": "amorphous high-κ oxides", "design": {"base": "La", "second": "Ti", "second_percent": 13, "third": "Al", "third_percent": 21, "fourth": null, "fourth_percent": 0, "nitrogen": 0}, "nominal_atomic_percent": {"Al": 8.19, "La": 25.73, "O": 61.01, "Ti": 5.07}, "method": "One cell of this glass, which learned potentials quenched from the melt and DFT then relaxed. One cell's values scatter about the glass's. Springs kept the hot anions from pairing. So fast a quench leaves more disorder than a real glass has, and the composition may really crystallise or unmix. VASP then calculated the cells in r²SCAN+rVV10 at one k-point, without spin. A cell counts as relaxed if no force is over 0.15 eV/Å. A learned potential proposes how the ions follow a strain or a field, and directions in which it slides are pinned. That can leave one cell's modulus a fifth too high. The moduli are Voigt's averages, an upper bound. Neighbours are counted within 1.32 times the cation's usual distance to its three nearest anions, and their means are over the cations. The mean bond length averages each kind of bond's median. The formation energy is from the elements' crystals and molecules, whose runs had their own cutoff and k-meshes, with no correction. The electrons' responses are plain r²SCAN's. The spectrum is of independent electrons on a finer mesh, with the empty bands raised by HSE06's shift. Tauc's line is fitted where α is 30,000 to 200,000 per cm, and no gap is given where it ends well below the cells' lowest transitions. The index is at 633 nm, from ε∞ in a finite field, with that spectrum's dispersion.", "check_against_measurements": {"summary": "Against measurements on dense films and bulk glasses of oxides and oxynitrides, this method's mean error, and its root-mean-square error in a change, were: density 1% low and 5% (45 cases); Young's modulus 18% low and 21% (29 cases); index 1% high and 3% (34 cases); dielectric constant κ 3% low and 37% (76 cases); Tauc gap 13% low and 23% (31 cases, and 1 with no value). Over amorphous materials of all sorts, they were 1% high and 2% for 50 bond lengths, and 1% high and 13% for 53 coordination numbers. No formation energy or thermal conductivity was compared.", "properties": {"density": {"bar": "met", "least_change_taken_as_resolved": "12%"}, "Young's modulus": {"bar": "missed, with an error in a change of 21% (23% among films), against a bar of 11% and 64% for predicting no change", "least_change_taken_as_resolved": "26%"}, "refractive index": {"bar": "missed, with an error in a change of 4.1% among films, against a bar of 3.5% and 19% for predicting no change", "least_change_taken_as_resolved": "7%"}, "dielectric constant κ": {"bar": "missed, with an error in a change of 37% (45% among films), against a bar of 15% and 90% for predicting no change", "least_change_taken_as_resolved": "57%"}, "Tauc gap": {"bar": "missed, with an error in a change of 23%, against a bar of 9% and 39% for predicting no change", "least_change_taken_as_resolved": "26%"}, "mean bond length": {"bar": "missed, with an error in a change of 2.7% among films, against a bar of 2% and 22% for predicting no change", "least_change_taken_as_resolved": "4%"}, "mean coordination number": {"bar": "missed, with an error in a change of 13% (15% among films), against a bar of 10% and 69% for predicting no change", "least_change_taken_as_resolved": "17%"}}}, "known_limit": "In the comparison with measurements, five of nine films with much La or Zr had a calculated κ of 1.6 to 1.8 times the measured one, though two of LaLuO₃ had a third too little. So a rise in κ that comes from adding either may not be real.", "atoms_in_the_cell": {"Al": 8, "La": 26, "O": 61, "Ti": 5}, "density_g_per_cm3": 5.614, "youngs_modulus_gpa": 92.85, "mean_coordination": 6.205, "mean_bond_length_angstrom": 2.329, "formation_energy_ev_per_atom": -3.591, "static_dielectric_constant": 22.448, "refractive_index": 2.045, "tauc_gap_ev": 4.733, "bulk_modulus_gpa": 93.514, "shear_modulus_gpa": 34.788, "electronic_dielectric_constant": 4.053, "hse06_gap_between_levels_at_gamma_ev": 4.671, "failures": [], "structure_from_the_learned_potential": {"cubic_cell_side_angstrom": 11.425, "positions_angstrom": {"Al": [[4.424, 5.343, 2.749], [6.386, 10.428, 1.757], [10.456, 6.383, 8.94], [4.682, 2.976, 8.388], [10.336, 4.213, 7.437], [10.391, 1.617, 6.373], [8.732, 3.963, 10.309], [3.775, 0.186, 9.055]], "La": [[7.402, 1.391, 7.799], [1.007, 1.697, 9.026], [1.633, 8.436, 3.527], [8.751, 0.502, 11.258], [0.212, 5.828, 0.842], [6.205, 7.872, 3.419], [4.285, 10.452, 5.525], [0.595, 0.384, 3.01], [2.446, 2.021, 5.917], [7.975, 5.15, 1.871], [3.898, 7.337, 0.592], [9.869, 7.391, 5.37], [5.473, 1.936, 3.526], [0.28, 4.391, 4.495], [9.707, 9.695, 8.278], [6.252, 5.817, 9.044], [8.967, 10.749, 4.669], [7.594, 4.546, 5.601], [2.352, 5.031, 9.229], [3.299, 8.454, 8.369], [9.515, 8.856, 1.414], [5.882, 2.73, 11.332], [3.601, 11.388, 0.848], [6.275, 9.538, 10.088], [0.97, 9.134, 10.851], [4.035, 5.918, 5.696]], "O": [[0.119, 3.034, 6.745], [0.405, 0.582, 6.992], [10.682, 9.798, 3.205], [7.7, 9.835, 0.494], [5.15, 1.341, 8.991], [10.841, 7.177, 10.446], [1.407, 1.611, 1.109], [6.129, 0.405, 0.586], [5.449, 9.584, 7.632], [3.77, 6.891, 3.418], [6.583, 6.369, 6.722], [6.019, 3.56, 7.403], [9.216, 0.257, 6.793], [7.866, 6.423, 4.088], [10.048, 1.468, 1.818], [1.901, 10.232, 1.768], [1.036, 3.7, 10.877], [5.267, 4.462, 4.032], [9.64, 6.644, 1.668], [9.272, 4.929, 8.915], [1.415, 7.678, 1.346], [10.353, 10.093, 10.921], [9.836, 3.985, 0.275], [5.317, 8.263, 5.426], [7.437, 8.094, 8.615], [9.882, 5.196, 6.019], [5.145, 7.464, 10.136], [1.939, 11.054, 4.9], [4.095, 2.288, 1.44], [2.382, 2.324, 3.526], [2.435, 8.799, 6.139], [5.182, 9.156, 1.255], [7.968, 2.401, 9.943], [10.053, 7.514, 7.694], [0.298, 6.674, 4.086], [0.516, 3.794, 2.125], [0.952, 9.644, 8.463], [2.968, 2.952, 8.016], [7.307, 4.767, 10.968], [3.021, 11.284, 7.508], [2.327, 7.208, 10.18], [4.669, 4.061, 9.802], [9.109, 2.87, 7.047], [9.176, 3.921, 3.644], [10.736, 1.624, 10.545], [3.861, 6.232, 7.917], [0.221, 5.226, 8.283], [5.691, 6.039, 1.734], [4.665, 1.335, 5.561], [10.424, 1.509, 4.556], [2.367, 4.441, 5.423], [3.105, 4.812, 1.702], [8.077, 9.034, 6.044], [3.92, 10.131, 10.064], [7.593, 9.752, 2.987], [7.719, 1.437, 4.29], [2.683, 0.929, 10.21], [5.179, 11.089, 3.08], [7.47, 2.707, 1.932], [7.975, 11.043, 9.231], [11.02, 9.558, 5.979]], "Ti": [[1.149, 10.23, 6.608], [2.396, 3.04, 1.893], [11.277, 2.696, 0.507], [6.665, 8.292, 6.925], [8.898, 2.253, 3.126]]}}, "structure_relaxed_by_dft": {"cubic_cell_side_angstrom": 11.425, "positions_angstrom": {"Al": [[4.447, 5.346, 2.737], [6.412, 10.419, 1.765], [10.389, 6.401, 8.944], [4.679, 2.946, 8.414], [10.319, 4.214, 7.442], [10.38, 1.614, 6.374], [8.711, 3.976, 10.308], [3.752, 0.153, 9.055]], "La": [[7.398, 1.376, 7.826], [0.984, 1.664, 9.021], [1.615, 8.445, 3.539], [8.762, 0.514, 11.264], [0.246, 5.864, 0.739], [6.214, 7.885, 3.434], [4.276, 10.441, 5.519], [0.614, 0.401, 2.996], [2.439, 2.013, 5.922], [8.024, 5.159, 1.892], [3.896, 7.336, 0.59], [9.862, 7.371, 5.352], [5.522, 1.897, 3.537], [0.294, 4.389, 4.472], [9.719, 9.676, 8.274], [6.257, 5.791, 9.029], [9.011, 10.733, 4.658], [7.585, 4.53, 5.608], [2.335, 5.01, 9.18], [3.299, 8.426, 8.366], [9.559, 8.844, 1.357], [5.885, 2.76, 11.371], [3.632, 11.399, 0.848], [6.288, 9.512, 10.084], [1.004, 9.213, 10.835], [4.034, 5.915, 5.682]], "O": [[0.114, 3.03, 6.761], [0.38, 0.569, 6.995], [10.704, 9.788, 3.172], [7.713, 9.836, 0.485], [5.127, 1.31, 9.03], [10.739, 7.262, 10.428], [1.427, 1.651, 1.12], [6.156, 0.432, 0.654], [5.472, 9.607, 7.621], [3.777, 6.896, 3.406], [6.604, 6.352, 6.715], [6.012, 3.538, 7.418], [9.204, 0.257, 6.791], [7.857, 6.421, 4.081], [10.068, 1.479, 1.814], [1.943, 10.267, 1.766], [1.059, 3.699, 10.843], [5.279, 4.444, 4.018], [9.699, 6.648, 1.678], [9.199, 4.95, 8.899], [1.393, 7.723, 1.335], [10.392, 10.152, 10.894], [9.842, 4.018, 0.249], [5.299, 8.237, 5.452], [7.436, 8.075, 8.612], [9.878, 5.184, 6.014], [5.123, 7.441, 10.123], [1.934, 11.045, 4.892], [4.109, 2.293, 1.523], [2.245, 2.403, 3.565], [2.431, 8.788, 6.135], [5.194, 9.168, 1.23], [7.945, 2.413, 9.962], [10.031, 7.507, 7.665], [0.324, 6.677, 4.139], [0.515, 3.865, 2.08], [0.952, 9.632, 8.454], [2.967, 2.904, 8.044], [7.291, 4.775, 10.989], [3.003, 11.255, 7.506], [2.268, 7.169, 10.178], [4.663, 4.045, 9.816], [9.103, 2.862, 7.055], [9.2, 3.924, 3.657], [10.72, 1.672, 10.524], [3.869, 6.222, 7.905], [0.163, 5.225, 8.333], [5.724, 6.067, 1.75], [4.657, 1.324, 5.564], [10.437, 1.508, 4.554], [2.362, 4.45, 5.484], [3.136, 4.832, 1.67], [8.053, 9.034, 6.018], [3.922, 10.094, 10.057], [7.627, 9.741, 2.977], [7.742, 1.426, 4.303], [2.619, 0.826, 10.219], [5.209, 11.036, 3.127], [7.492, 2.726, 1.952], [7.983, 11.043, 9.242], [11.015, 9.556, 5.973]], "Ti": [[1.15, 10.22, 6.603], [2.385, 3.067, 1.907], [11.282, 2.74, 0.483], [6.663, 8.292, 6.919], [8.928, 2.25, 3.137]]}}, "run_times": ["melt and quench on the learned potential PET-MAD-S 1.6 (with VASP's single points, to correct its pressure), 6 runs (100 atoms): 4,519 to 8,918 s each on 4 vCPUs (AMD EPYC, Intel Xeon).", "r²SCAN+rVV10 relaxation in VASP, 6 runs (100 atoms): 498 to 3,023 s each on 16 vCPUs (AMD EPYC, Intel Xeon).", "r²SCAN response to a field in VASP, 4 runs (100 atoms): 2,038 to 3,104 s each on 16 vCPUs (AMD EPYC, Intel Xeon).", "r²SCAN+rVV10 force constants in VASP, 4 runs (100 atoms): 1,091 to 1,825 s each on 16 vCPUs (AMD EPYC, Intel Xeon).", "r²SCAN+rVV10 elastic constants in VASP, 6 runs (100 atoms): 1,856 to 4,074 s each on 16 vCPUs (AMD EPYC, Intel Xeon).", "HSE06 levels in VASP, 4 runs (100 atoms): 391 to 530 s each on 16 vCPUs (AMD EPYC, Intel Xeon).", "r²SCAN optical spectrum in VASP, 4 runs (100 atoms): 989 to 2,034 s each on 16 vCPUs (AMD EPYC, Intel Xeon).", "r²SCAN response to a field in VASP (again, by damped steps, as the Born charges had missed their sum rule) (100 atoms): 2,863 s on 16 vCPUs (Intel Xeon)."]}